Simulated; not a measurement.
{"formula": "AgPtF5", "space_group": "C2/c", "property": "surface energy and band edges", "of": {"face": "(1 1 -1)", "termination": "Ag, with F at 0.17 Å beneath it as cut"}, "method": {"name": "r²SCAN on a slab, with HSE06 for the band edges that are marked so", "program": "dft", "known_error": "In our tests on ten faces, ionisation energies were on average 0.4 eV off in HSE06 and 0.8 in r²SCAN, and up to 1.1 and 1.7 too low (MgO), and seven faces' affinities 0.3 and 0.4 eV off on average, and up to 0.9 and 1.2; the surface energy is untested."}, "notes": ["The cut breaks 14.5 Ag–F (2.49 to 2.62 Å) bonds per nm², for the two new faces together.", "The slab is bare and stoichiometric. A learned potential (PET-OMat) chose its cut and starting positions, from which r²SCAN relaxed it, with its middle held. A reconstruction may have been missed.", "The values leave out spin–orbit coupling.", "The remaining notes are on the crystal's structure and ground state.", "r²SCAN puts Cu's and Ag's filled d levels too high, so such a compound's gap is typically 1 to 2 eV too narrow, and can close."], "structure": {"cell": {"a": 8.713, "b": 9.872, "c": 6.387, "beta": 126.97}, "sites": [["Ag", "4e", 0, 0.1294, 0.25], ["Pt", "4c", 0.25, 0.25, 0], ["F", "4e", 0, 0.66, 0.25], ["F", "8f", 0.1381, 0.0827, 0.0117], ["F", "8f", 0.2436, 0.3028, 0.2881]], "relaxed_in": "r²SCAN", "starting_structure": "a guess, made by putting other elements into another crystal's structure, and relaxing or resizing it with learned potentials", "slab": {"atoms": 42, "thickness_A": 15.9, "surface_cell": {"a": 6.58, "b": 7.06, "gamma": 62.8}}}, "values": {"surface_energy_J_per_m2": 0.25, "ionisation_energy_eV": 6.67, "electron_affinity_eV": 6.19, "ionisation_energy_hse06_eV": 7.62, "electron_affinity_hse06_eV": 5.87, "gap_at_face_eV": 0.48, "tensile_surface_stress_averaged_over_directions_N_per_m": -0.1, "outer_atoms_move_out_from_slab_middle_A": {"Ag": -0.22}}, "ground_state": {"method": "r²SCAN", "program": "dft", "energy_above_hull_meV_per_atom": 0, "magnetic_order": "none"}, "run_times": {"this_property": ["The learned potential PET-OMat, first guess at the structure, which DFT may not use (14 atoms): 13 s on 4 vCPUs (AMD EPYC).", "The learned potential PET-OMat, screening and relaxations of candidate slabs, 3 runs (at most 128 atoms): from 67 s (1 face) to 12 min (14 faces) on 16 vCPUs, summing to 15 min.", "r²SCAN relaxation in a fixed cell, 6 runs (cell with vacuum): from 27 s (28 atoms, 16 k-points, 5 steps) to 76 s (84 atoms, 12 k-points, 6 steps) on 16 vCPUs (AMD EPYC), summing to 4.5 min.", "r²SCAN single point, 8 runs (cell with vacuum): from 12 s (42 atoms, 9 k-points) to 55 s (70 atoms, 20 k-points) on 16 vCPUs (AMD EPYC), summing to 3.8 min.", "r²SCAN single point, 4 runs: from 21 s (28 atoms, 9 k-points, cell with vacuum) to 27 s (14 atoms, 140 k-points) on 4 vCPUs (AMD EPYC), summing to 97 s.", "r²SCAN single point with band energies, 3 runs (cell with vacuum): from 43 s (42 atoms, 20 k-points, bands at 20 k-points) to 86 s (84 atoms, 12 k-points, bands at 17 k-points) on 16 vCPUs (AMD EPYC), summing to 3.5 min.", "r²SCAN single point with band energies, 2 runs (14 atoms, bands at 1 k-point): 12 s (75 k-points) and 13 s (90 k-points) on 4 vCPUs (AMD EPYC).", "HSE06 single point with band energies (14 atoms, 75 k-points, bands at 4 k-points): 27 s on 16 vCPUs (AMD EPYC).", "HSE06 single point, 3 runs (cell with vacuum): from 47 s (28 atoms, 9 k-points) to 2.9 min (56 atoms, 6 k-points) on 16 vCPUs (AMD EPYC), summing to 4.6 min.", "Together these used 8.7 vCPU-hours.", "These runs were for 3 cuts of its faces together."]}}